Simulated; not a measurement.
{"formula": "Ca5Ge3O", "space_group": "I4/mcm", "property": "band gap", "method": {"name": "HSE06, without phonons or spin–orbit coupling", "program": "dft", "known_error": "We have no test on such magnets, and in our tests on 44 magnetic insulators of 3d metals HSE06 missed the measured gap by 0.7 eV on average."}, "notes": ["Whether the gap is direct is judged in the zone of the magnetic cell, which is twice as large as the crystal's primitive cell and folds its bands."], "caution": "The crystal's structure or ground state is in some doubt; see the notes after the results.", "values": {"band_gap_eV": 0.12, "gap_type": "indirect", "least_direct_gap_eV": 0.3, "sizes_of_the_largest_moments_within_atomic_spheres_μB": {"Ge": 0.14}}, "structure": {"cell": {"a": 7.753, "c": 14.647}, "sites": [["Ca", "4c", 0, 0, 0], ["Ca", "16l", 0.1572, 0.6572, 0.1579], ["Ge", "4a", 0, 0, 0.25], ["Ge", "8h", 0.387, 0.887, 0], ["O", "4b", 0, 0.5, 0.25]], "relaxed_in": "r²SCAN", "starting_structure": "a calculated one from the Alexandria database"}, "ground_state": {"method": "r²SCAN", "program": "dft", "energy_above_hull_meV_per_atom": 99, "band_gap_eV": 0.0, "magnetic_order": "antiferromagnetic"}, "notes_on_the_results": {"notes": ["The remaining notes are on the crystal's structure and ground state.", "Only some starts reach its moments, and DFT often gives such a metal moments that the real one lacks, so this one's may not be real."]}, "run_times": {"this_property": ["HSE06 single point with band energies, 2 runs (36 atoms, 8 k-points, spin-polarised): 57 s (bands at 6 k-points) and 64 s (bands at 3 k-points) on 32 vCPUs (AMD EPYC)."]}}